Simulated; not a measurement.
{"formula": "CaW(PO4)2", "space_group": "C2/m", "property": "effective masses", "method": {"name": "r²SCAN+U without spin–orbit coupling or phonons, as the bare bands' conductivity masses, averaged over each edge's carriers at 300 K", "program": "The DFT code and BoltzTraP2 26.3.1"}, "notes": ["A carrier's mass is the harmonic mean over directions.", "The distance to the next band is the least at one k-point, among the states within 0.1 eV of the edge.", "The masses are averaged over magnetic domains.", "Spin–orbit coupling on its heavy atoms can change the masses markedly.", "The moments are held in their order, which a real crystal may have lost at 300 K. Another order, even of nearly the same energy, can halve or double a heavy mass.", "Values are capped at 50 mₑ. A heavier mass is only rough, and the interpolation's noise can make it far too light.", "These masses can depend strongly on the U, and with the same U two codes differed by a quarter in one of our tests. Real carriers in such a crystal may hop as small polarons, which are left out.", "The remaining notes are on the crystal's structure and ground state.", "The gap in r²SCAN+U may be too narrow, but a U on Mo or W can also open a gap in a crystal that is really a metal.", "The magnetic orders were compared without spin–orbit coupling, which is strong on W, and can change which is lowest.", "r²SCAN+U can choose the wrong magnetic order, or give one to a crystal that really has none."], "caution": "Some of these results are doubtful; see the notes after them.", "values": {"electron_mass_mₑ": "over 50", "electron_masses_by_direction_mₑ": {"along a": 37, "along b": "over 50", "normal to the ab plane": "over 50"}, "electron_density_of_states_mass_mₑ": 23, "effective_density_of_conduction_states_at_300_K_per_cm3": 2.7e+21, "distance_to_the_next_conduction_band_of_its_spin_eV": 0.98, "hole_mass_mₑ": 7.6, "hole_masses_by_direction_mₑ": {"at 3° from the normal to the bc plane": 4.8, "along b": 7.1, "at 3° from c": 24}, "hole_density_of_states_mass_mₑ": 6.2, "effective_density_of_valence_states_at_300_K_per_cm3": 3.9e+20, "distance_to_the_next_valence_band_of_its_spin_eV": 0.59}, "structure": {"cell": {"a": 7.986, "b": 5.323, "c": 7.121, "beta": 91.7}, "sites": [["Ca", "2a", 0, 0, 0], ["W", "2c", 0, 0, 0.5], ["P", "4i", 0.3624, 0, 0.731], ["O", "4i", 0.2431, 0, 0.5558], ["O", "4i", 0.2803, 0, 0.917], ["O", "8j", 0.0273, 0.2601, 0.2859]], "relaxed_in": "r²SCAN+U (U = 3 eV on W)", "starting_structure": "a guess, made by putting other elements into a known structure and scaling its cell"}, "ground_state": {"method": "r²SCAN+U", "program": "dft", "energy_above_hull_meV_per_atom": 5, "magnetic_order": "antiferromagnetic"}, "notes_on_the_results": {"notes": ["Electrons: 36.9 mₑ along a, 79 along b and 1200 normal to the ab plane, with a harmonic mean of 74. Their density-of-states mass, with all bands and valleys, is 22.6 mₑ. At the edge's own wavevector, the next band of its spin lies 1.03 eV higher. Among the states within 0.1 eV of the edge, that vertical distance falls to about 0.98 eV.", "The magnetic cell is twice as large as the crystal's primitive cell. That folds the bands, so the next band can be the same one, brought from another wavevector.", "The remaining notes are on the crystal's structure and ground state.", "The lowest calculated mixture of competing phases rests on the fitted energy of W, with which that metal's compounds are usually off by 0.1 eV for each of its atoms, and seldom by over 0.3. Alloys and other metal-rich compounds of W are left out in r²SCAN+U, and one of them might lower the mixture."], "on_the_method": {"known_error": "We have no test on magnets or on bands as narrow as its electrons' and holes', whose masses depend strongly on the functional and the U, and whose real carriers often hop as small polarons."}}, "run_times": {"this_property": ["r²SCAN+U single point with band energies, 5 runs (24 atoms, 144 k-points, spin-polarised): from 26 s (bands at 1 k-point) to 1.8 min (bands at 320 k-points) on 16 vCPUs (AMD EPYC), summing to 5.9 min.", "BoltzTraP2, band interpolation and Boltzmann transport (24 atoms, 4 bands, 280 irreducible k-points): 3 s on 4 vCPUs (AMD EPYC).", "Together these used 94 vCPU-minutes."]}}